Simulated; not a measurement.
{"formula": "CaMg2NpO6", "space_group": "R3", "property": "relaxed structure and formation energy", "method": {"name": "r²SCAN+U (U = 1 eV on Np)", "program": "dft", "known_error": "On 18 oxides and halides of Np and Pu in our tests, each left out of the fit of its elements' energies, it missed measured formation enthalpies by 0.04 eV per atom on average, but, partly against estimated enthalpies, it put some halides 0.05 to 0.27 too low."}, "notes": ["A learned potential took the relaxation's first steps, and DFT finished it. No distortion of lower symmetry was looked for, except any that an order of spins or orbitals brings, so the crystal may be unstable against one.", "The values with spin–orbit coupling rest on a further run, with no atom moved and the spins started along c. All the others leave it out.", "The hull is built from a list of measured and predicted phases of these elements, in the same method. Most of those were relaxed by a learned potential and then loosely by DFT, which in a few left the potential's cell as it was.", "The energies of the metals with a U, and of O₂, F₂ and Cl₂, each have a shift that is fitted to measured formation enthalpies.", "A label such as Mg1 counts that element's sites, in the structure's order.", "The formation energy is relative to fcc Ca, hcp Mg, Np's fitted energy and O₂'s fitted energy.", "Our list of phases has no other structure of this formula, so none was compared.", "The moments on neptunium are the spins alone, without the orbital moment, which opposes the spin and is usually as large or larger. The real moments on neptunium, and their order, may be quite different, or they may vanish.", "Neptunium has no stable isotope, so this crystal is radioactive.", "The formation energy isn't corrected for spin–orbit coupling.", "In our tests on NpO₂ and PuO₂, the gap in r²SCAN+U was 0.9 to 1.4 eV too narrow (against the measured gaps in McCleskey et al., J. Appl. Phys. 113, 013515, 2013).", "With spin–orbit coupling a gap in r²SCAN+U is usually too narrow, so it needn't be nearer the real one than the gap without.", "r²SCAN+U can choose the wrong magnetic order, or give one to a crystal that really has none."], "caution": "Some of these results are doubtful; see the notes after them.", "values": {"formation_energy_eV_per_atom": -3.071, "energy_above_hull_meV_per_atom": 63, "band_gap_eV": 2.91, "gap_is_direct": false, "least_direct_gap_eV": 2.97, "density_g_per_cm3": 5.65, "volume_Å3_per_atom": 12.39, "magnetic_order": "ferromagnetic", "kind_of_order_is_decided_in_this_method": true, "net_moment_μB_per_formula_unit": 1.0, "band_gap_with_spin_orbit_eV": 2.59, "dimensions_of_bonding": 3, "is_polar": true, "nearest_neighbours_Å": {"Mg–O": 2.04, "Np–O": 2.06, "Ca–O": 2.27}, "neighbours": {"Ca": "6 O (3 at 2.27 and 3 at 2.41 Å) [CaO₆ octahedron, angles 77 to 106°]", "Mg1": "6 O (3 at 2.04 and 3 at 2.20 Å) [MgO₆ octahedron, angles 81 to 100°]", "Mg2": "6 O (3 at 2.04 and 3 at 2.28 Å) [MgO₆ octahedron, uneven bonds, angles 72 to 103°]", "Np": "6 O (3 at 2.06 and 3 at 2.09 Å) [NpO₆ octahedron, angles 82 to 101°]", "O1": "2 Mg at 2.04 and 2.20 Å, 1 Np at 2.09 Å and 1 Ca at 2.41 Å", "O2": "2 Mg at 2.04 and 2.28 Å, 1 Np at 2.06 Å and 1 Ca at 2.27 Å"}, "shortest_distances_of_other_pairs_Å": {"Mg–Np": 3.02, "Ca–Mg": 3.05, "Ca–Np": 3.83, "Mg–Mg": 3.85}, "lowest_mixture_of_other_formulas": [{"formula": "CaNpO4", "space_group": "P2_1/c", "share_of_atoms": 0.6, "formation_energy_eV_per_atom": -3.193, "structure_is_from": "Alexandria"}, {"formula": "MgO", "space_group": "Fm-3m", "share_of_atoms": 0.4, "formation_energy_eV_per_atom": -3.047, "structure_is_from": "the Materials Project"}], "energy_above_that_mixture_meV_per_atom": 63}, "structure": {"cell": {"a": 5.429, "c": 14.565}, "sites": [["Ca", "3a", 0, 0, 0], ["Mg", "3a", 0, 0, 0.2095], ["Mg", "3a", 0, 0, 0.7221], ["Np", "3a", 0, 0, 0.515], ["O", "9b", -0.0024, 0.3171, 0.1157], ["O", "9b", 0.0679, 0.7055, 0.2741]], "relaxed_in": "r²SCAN+U (U = 1 eV on Np)", "before_relaxation": {"source": "a calculated one from the Alexandria database", "space_group": "R3", "cell": {"a": 5.477, "c": 14.748}, "sites": [["Ca", "3a", 0, 0, 0], ["Mg", "3a", 0, 0, 0.209], ["Mg", "3a", 0, 0, 0.7222], ["Np", "3a", 0, 0, 0.5149], ["O", "9b", 0.0005, 0.3199, 0.1149], ["O", "9b", 0.0659, 0.7027, 0.2729]]}}, "notes_on_the_results": {"notes": ["Through its 6 O, Ca shares a face with 1 Mg, edges with 3 Mg, and corners with 3 Mg and 6 Np. Through its 6 O, Mg1 shares a face with 1 Ca, edges with 3 Np, and corners with 3 Ca and 6 Mg (Mg–O–Mg 131 to 141°). Through its 6 O, Mg2 shares a face with 1 Np, edges with 3 Ca, and corners with 6 Mg (Mg–O–Mg 131 to 141°) and 3 Np. Through its 6 O, Np shares a face with 1 Mg, edges with 3 Mg, and corners with 6 Ca and 3 Mg.", "Occupations of the f shells' natural orbitals, out of 1 for each spin, with U = 1 eV on Np: Np, majority 1.00, 0.37 × 3, 0.13 × 2, 0.12 and minority 0.26 × 3, 0.12 × 3, 0.01. These 5f orbitals are found without spin–orbit coupling, which would mix them, so the real states are combinations of them.", "The electrons with a U may settle in several states, and this is the lowest that a search found in this cell.", "The band gap is indirect, from the zone-boundary point k = (0.5, 0, 0.5) to a point near k = (0.17, 0.03, 0.56). Both edges of the gap belong to the majority spin. The least direct gap within one spin lies at a point near k = (0.33, 0.08, 0.5). Here k is in the reciprocal axes of the conventional cell."]}, "run_times": {"relaxation_and_ground_state": ["The learned potential PET-OMat, first guess at the structure, which DFT may not use (10 atoms): 9 s on 4 vCPUs (AMD EPYC).", "r²SCAN+U single point, 7 runs: from 10 s (10 atoms, 4×4×4 k-mesh, light settings) to 46 s (10 atoms, 98 k-points, spin-polarised) on 4 vCPUs (Intel Xeon), summing to 2.8 min.", "r²SCAN+U single point, 6 runs (spin-polarised): from 10 s (20 atoms, 32 k-points, light settings) to 59 s (20 atoms, 196 k-points) on 16 vCPUs (Intel Xeon), summing to 2.5 min.", "r²SCAN+U search for the lowest filling of the orbitals, 2 runs (10 atoms, 25 k-points, spin-polarised, light settings): 14 s to 1.8 min each on 4 vCPUs (Intel Xeon).", "r²SCAN+U relaxation (10 atoms, 98 k-points, spin-polarised, 8 steps): 49 s on 16 vCPUs (Intel Xeon).", "r²SCAN+U single point with band energies, 2 runs (10 atoms, 392 k-points, spin-polarised): 21 s (bands at 92 k-points) and 37 s (bands at 66 k-points) on 16 vCPUs.", "r²SCAN+U single point with band energies (10 atoms, 4×4×4 k-mesh, bands at 16 k-points, spin-polarised): 29 s on 4 vCPUs (Intel Xeon).", "r²SCAN+U+SOC single point with band energies, 2 runs (10 atoms, 4×4×4 k-mesh): 43 s (bands at 16 k-points) and 2.7 min (with a search for the band edges over many further k-points) on 16 vCPUs (Intel Xeon).", "Together these used 2.4 vCPU-hours."]}}